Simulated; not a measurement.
{"formula": "K2LiGaF6", "space_group": "Fm-3m", "property": "point defect", "of": {"defect": "Li on Ga's site"}, "method": {"name": "DD-RSH-CAM supercell at one k-point, with the atoms held where r²SCAN left them after a search in PBEsol, and corrected for its size", "program": "VASP 6.6.1, with our DFT code for the band gap and the permittivities, and pydefect 0.10.1 for the correction"}, "notes": ["Each charge's spin was chosen at a k-point that splits degenerate levels, and in PBEsol unless another came close there, so a higher one may be the true one. Only the nearest neighbours are listed, so longer bonds may be left out.", "In our tests on seven alkali halides, DD-RSH-CAM's gap was within 0.45 eV of the measured one in five, and 0.8 and 1.3 eV too wide in the two fluorides. So this gap may be too wide, and levels may lie nearer one edge or both than is given.", "The remaining notes are on the crystal's structure and ground state.", "The gap of a halide in r²SCAN is typically 25 to 35% too narrow, by our tests."], "caution": "Some of these results are doubtful; see the notes after them.", "values": {"host_band_gap_eV": 13.44, "stable_charges": null, "transition_levels": [{"charges": "+1/-1", "above_valence_band_eV": null, "below_conduction_band_eV": null}, {"charges": "-1/-2", "above_valence_band_eV": 5.59, "below_conduction_band_eV": 7.86}]}, "structure": {"cell": {"a": 7.926}, "sites": [["K", "8c", 0.25, 0.25, 0.25], ["Li", "4a", 0, 0, 0], ["Ga", "4b", 0.5, 0.5, 0.5], ["F", "24e", 0.2604, 0, 0]], "relaxed_in": "r²SCAN", "starting_structure": "a calculated one from the Materials Project"}, "ground_state": {"method": "r²SCAN", "program": "our DFT code", "energy_above_hull_meV_per_atom": 0, "magnetic_order": "none"}, "notes_on_the_results": {"notes": ["Charges from +2 to −2 were calculated, in a supercell of 60 atoms whose images lie 9.7 Å apart. There, at one mean-value k-point, away from Γ, VASP relaxed 19 defect structures with PBEsol, and then, with r²SCAN, the best at each charge that the defect held. A relaxation stops, often at its first step in the second functional, once it is predicted to gain under 4 meV more in the first or 8 meV in the second, and that gain is counted. One that runs out of steps may have up to 50 meV left. The size correction (after Kumagai and Oba) uses a static permittivity of 7.3.", "VASP then ran DD-RSH-CAM on five of the defect's structures and on the perfect cell, with the atoms held. Those are the states that were stable in r²SCAN or might become so, and the hybrid hasn't tested any other charge. The valence-band top is the perfect cell's highest level, moved by r²SCAN's step from its k-point to the true top, and the gap of 13.4 eV is DD-RSH-CAM's by our DFT code. DD-RSH-CAM's share of exact exchange falls from 100% at short range to 48% at long range, which is the inverse of the crystal's electronic permittivity, and is half way between at 0.3 Å.", "The study in r²SCAN has these doubts. At a charge of +1, but for the move of the valence-band top to HSE06's, holes are bound hardly more deeply than in the perfect crystal, if at all, and may lie on the host. So that charge isn't counted. By this method a hole also traps itself in the perfect crystal, by 1.59 eV, so no more than the rest of its depth binds it to the defect. Whether a charge more positive than −1 is stable isn't known, since that turns on an energy that this method can't give. The hybrid ran only on its structures, so a level beside a charge of +1 isn't settled here either.", "As the Fermi level rises through the gap, the defect's charge seems to go from +1 to −1, then −2. (+1/−1) isn't settled, and came out 4.52 eV above the valence-band top and 8.93 eV below the conduction-band bottom. It takes more than one electron at once (negative U), and there the charge 0 lies 1.59 eV higher. (−1/−2) lies 5.59 eV above the valence-band top and 7.86 eV below the conduction-band bottom.", "Counting from the valence-band top, the study from r²SCAN's energies, in HSE06's gap of 9.0 eV, has (+1/−1) unsettled at 1.10 eV; (−1/−2) at 4.25 eV. That puts (−1/−2) 4.78 eV below HSE06's conduction-band bottom. That study's energy at a charge of −1 isn't plain r²SCAN's, whose self-interaction tends to spread a carrier. The trapped hole's energy is taken from its orbital, as calculated in the same structure without that carrier. Not all of that study's levels are settled.", "At a charge of −2, it has 6 F at 2.01 to 2.08 Å, where Ga had 6 F at 1.90 Å. At a charge of −1, with one unpaired electron and 97% of the atoms' spin on two F, it has 6 F at 1.89 to 2.11 Å, where Ga had 6 F at 1.90 Å. At a charge of +1, with three unpaired electrons and 97% of the atoms' spin on six F, it has 6 F at 1.85 Å, where Ga had 6 F at 1.90 Å.", "At a charge of −2, DD-RSH-CAM leaves a force of 0.9 eV/Å, net of any in the perfect cell, on an atom, so that state might gain up to some tenths of an eV by relaxing. With self-interaction taken out, the study in r²SCAN traps a hole 4.25 eV from the valence-band top, at a charge of −1. Methods can differ by half an eV or more on such a carrier, even on one structure."], "on_the_method": {"known_error": "This sort of defect wasn't checked systematically, but donors' levels deeper than 0.1 eV were 0.4 eV from measured ones on average, and anion vacancies' 0.2 eV."}}, "run_times": {"this_property": ["Our DFT code, r²SCAN DFPT permittivity and Born charges with their ground state (10 atoms, 4×4×4 k-mesh, further k-points of its own for the field's response): 14 s on 4 vCPUs (Intel Xeon).", "Our DFT code, RPA@r²SCAN dielectric matrix at one q-point with its ground state (10 atoms, 4 k-points, 1,117 empty bands, 150 eV screening cutoff): 13 s on 16 vCPUs (Intel Xeon).", "Our DFT code, DD-RSH-CAM single point (10 atoms, 4×4×4 k-mesh): 14 s on 16 vCPUs (Intel Xeon).", "Our DFT code, r²SCAN single point (10 atoms, 4×4×4 k-mesh): 4 s on 4 vCPUs (Intel Xeon 6975P-C).", "Our DFT code, HSE06 single point (10 atoms, 4×4×4 k-mesh): 14 s on 16 vCPUs (Intel Xeon).", "Our DFT code, r²SCAN single point with band energies (10 atoms, 5×5×5 k-mesh, bands at 4 k-points): 8 s on 4 vCPUs (Intel Xeon).", "Our DFT code, r²SCAN DFPT Γ-point phonons, permittivity and Born charges with their ground state (10 atoms, 4×4×4 k-mesh, further k-points of its own for the field's response): 56 s on 4 vCPUs (Intel Xeon).", "pydefect, finite-size charge corrections, 29 runs: 1 to 3 s each on 4 vCPUs, summing to 64 s.", "Its runs, timed or not, include those on the perfect crystal, and the semilocal search for the defect's structures."]}}